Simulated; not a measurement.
{"formula": "HfGeO4", "space_group": "I4_1/a", "property": "the elastic constants, and the bulk, shear and Young's moduli", "method": {"name": "small strains, starting from the crystal as relaxed in optB88-vdW", "program": "VASP 6.6.1", "run_in": "optB88-vdW", "as_run": ["VASP strained the relaxed crystal, in optB88-vdW."], "in_general": "The cell is strained slightly along each independent direction, its atoms are relaxed, and the elastic constants are read from the stresses, in the ground state's own method and magnetic order. The moduli are Hill's means for a dense polycrystal at 0 K. They say how a perfect crystal gives at first, and nothing of when it yields or breaks. Our DFT code, VASP or ABINIT gives the forces and stresses, and our own scripts fit the constants to them. Outside our DFT code they also relax the atoms, and they correct VASP's stress for its cutoff."}, "notes": ["VASP strained the relaxed crystal, in optB88-vdW."], "values": {"bulk_modulus_in_GPa": 224, "shear_modulus_in_GPa": 97, "Young's_modulus_in_GPa": 254}, "structure": {"origin_choice": 2, "cell": {"a": 4.887, "c": 10.576}, "sites": [["Hf", "4a", 0, 0.25, 0.125], ["Ge", "4b", 0, 0.25, 0.625], ["O", "16f", 0.1738, 0.0195, 0.2927]], "relaxed_in": "optB88-vdW", "starting_structure": "a measured one from the Crystallography Open Database"}, "notes_on_the_results": {"notes": ["Elastic constants in GPa (atoms relaxed under strains of about 1%, x along a and y in the plane of a and b): C₁₁ = 415, C₁₂ = 171, C₁₃ = 136, C₃₃ = 325, C₄₄ = 78.8, C₆₆ = 102, C₁₆ = 24.1.", "A polycrystal, by Hill's mean: bulk modulus 224 GPa, shear modulus 96.8 GPa, Young's modulus 254 GPa, Poisson's ratio 0.31."]}, "run_times": {"this_calculation": ["The learned potential PET-OMat, finite-difference Hessian to precondition DFT's relaxation, 5 runs (12 atoms): 7 to 9 s each on 4 vCPUs (AMD EPYC), summing to 40 s.", "VASP, optB88-vdW relaxation in a fixed cell for the elastic constants, 5 runs (12 atoms, 144 k-points): from 2.0 min (2 steps) to 9.9 min (3 steps) on 16 vCPUs (AMD EPYC), summing to 32 min.", "Together these used 8.6 vCPU-hours."]}}